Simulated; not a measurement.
{"formula": "Sc0.25V0.75Ni2Sn", "space_group": "Fm-3m", "property": "random alloy", "of": {"alloy": "Sc1-xVxNi2Sn", "x": 0.75}, "method": {"name": "r²SCAN on a special quasirandom cell of 64 atoms, at 0 K and without the entropy of mixing", "program": "The DFT code, and icet 4.0 for the arrangement", "known_error": "We have no test on such alloys, and in our tests on eight alloys of two metals, the mixing energy missed the measured or fitted one by 17 meV per atom on average, and by 48 in Cu–Au."}, "notes": ["In our tests on metals, r²SCAN made strong magnets' moments 14% too large on average, and gave moments to many that have no magnetic order, which can also shift a mixing energy.", "The cell holds only 4 Sc atoms, so it is a rough stand-in for a random alloy.", "The distances are means over each shared site's 8 nearest atoms.", "r²SCAN puts grey tin, the reference for Sn, about 0.1 eV per atom too far below white tin, the metal (against the real difference in Mehl et al., arXiv:2010.07168). So a metal's formation energy can be about 0.1 eV too high for each Sn atom, as our fit to measured intermetallics also finds, with a wide scatter. That changes its energy above the hull only where elemental Sn is a competing phase."], "structure": {"cell": {"a": 6.067}, "sites": [[{"Sc": 0.25, "V": 0.75}, "4a", 0, 0, 0], ["Ni", "8c", 0.25, 0.25, 0.25], ["Sn", "4b", 0.5, 0.5, 0.5]], "relaxed_in": "r²SCAN", "starting_structure": "one between the relaxed ScNi2Sn and Ni2VSn, both begun in the structure of ScNi2Sn, which is a measured one from the Crystallography Open Database"}, "values": {"mixing_energy_meV_per_atom": -14.5, "interaction_parameter_eV_per_shared_site": -0.31, "formation_energy_eV_per_atom": -0.247, "net_spin_moment_μB_per_atom": null, "mean_sizes_of_spin_moments_in_atomic_spheres_μB": {"V": 1.03}, "density_g_per_cm3": 8.49, "volume_Å3_per_atom": 13.96, "volume_above_vegards_law_percent": 0.0, "mean_nearest_neighbour_distances_Å": {"Sc–Ni": 2.75, "V–Ni": 2.6}}, "ground_state": {"method": "r²SCAN", "program": "dft", "energy_above_hull_meV_per_atom": 61}, "notes_on_the_results": {"notes": ["By a learned potential, Ni2VSn would distort in this structure and gain 8 meV per atom. Its energy and volume leave that out, while the alloy's cell was free to distort, so the mixing energy may be too low, and the departure from Vegard's law may be the distortion's.", "Among measured and predicted phases the hull is of ScVNi2Sn2 (P-4m2), VNi2 (Immm), Ni6Sn5 (C2/c) and V2Sn (I4/mmm), and lies 76 meV per atom below the end members in this structure, from which the mixing energy is taken.", "The mixing energy takes the end members on the cell's own k-points, and would be −14.6 meV per atom with them on their usual meshes. In our tests on small cells of metals, the k-points left errors of up to 4 meV per atom in the mixing energy.", "The cell's spins were started in the antiferromagnetic order that was found for Ni2VSn. No other start was tried, so a lower state may exist, and a real alloy's spins may be disordered. The mixing energy is taken from each end member's own lowest state, which for ScNi2Sn has no moments.", "The cell's net moment of 0.01 μB per atom doesn't count as a value, since it depends on how this one arrangement shares the atoms between the two directions of spin.", "The structure is the supercell's average, in ScNi2Sn's symmetry, and the atoms lie up to 0.31 Å from its sites. A learned potential took the relaxation's first steps, and DFT finished it.", "The formation energy is relative to hcp Sc (ferromagnetic in r²SCAN, unlike the real metal; the moments lower that metal by about 40 meV per Sc atom), bcc V, ferromagnetic fcc Ni and grey Sn."]}, "run_times": {"this_property": ["r²SCAN single point, 10 runs: from 5 s (4 atoms, 5×5×5 k-mesh, spin-polarised) to 11 s (8 atoms, 256 k-points, spin-polarised, light settings) on 4 vCPUs (AMD EPYC), summing to 75 s.", "r²SCAN relaxation, 2 runs (4 atoms): 7 s (9×9×9 k-mesh, 5 steps) and 13 s (15×15×15 k-mesh, 4 steps) on 4 vCPUs (AMD EPYC).", "r²SCAN single point with band energies (4 atoms, 9×9×9 k-mesh, bands at 132 k-points): 6 s on 4 vCPUs (AMD EPYC).", "r²SCAN single point with density of states (4 atoms, 13×13×13 k-mesh): 6 s on 4 vCPUs (AMD EPYC).", "r²SCAN+SOC single point with density of states (4 atoms, 13×13×13 k-mesh): 11 s on 16 vCPUs (Intel Xeon).", "The learned potential PET-OMat, first guess at the structure, which DFT may not use (4 atoms): 7 s on 4 vCPUs (AMD EPYC).", "r²SCAN single point, 7 runs: from 3 s (4 atoms, 6×6×6 k-mesh, spin-polarised) to 19 s (16 atoms, 128 k-points, spin-polarised, light settings) on 4 vCPUs (AMD EPYC), summing to 57 s.", "r²SCAN single point, 7 runs: from 8 s (16 atoms, 128 k-points, spin-polarised, light settings) to 24 min (64 atoms, 120 k-points, spin-polarised) on 16 vCPUs, summing to 29 min.", "r²SCAN relaxation (4 atoms, 9×9×9 k-mesh, spin-polarised, 4 steps): 5 s on 4 vCPUs (AMD EPYC).", "r²SCAN relaxation, 4 runs (spin-polarised): from 6 s (4 atoms, 16×16×16 k-mesh, 4 steps) to 35 min (64 atoms, 48 k-points, 6 steps) on 16 vCPUs, summing to 35 min.", "r²SCAN single point with band energies (16 atoms, 1,024 k-points, bands at 282 k-points, spin-polarised): 98 s on 16 vCPUs (AMD EPYC).", "The learned potential PET-OMat, relaxations of the shaken end members, with the choice of their supercell (64 atoms): 52 s on 4 vCPUs (AMD EPYC).", "icet and the learned potential PET-OMat, search for a special quasirandom structure, and its relaxation to start DFT from (64 atoms): 41 s on 4 vCPUs (AMD EPYC).", "Together these used 18 vCPU-hours.", "Of these, the runs added for a random alloy's supercell (methods run: r²SCAN, a learned potential) used 18 vCPU-hours.", "A calculation may also rest on runs that weren't added for it.", "Its runs, timed or not, include those on its pure end members."]}}